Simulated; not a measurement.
{"formula": "Pb2As3O6Cl", "space_group": "Pnma", "property": "lattice thermal conductivity", "of": {"temperature_K": 300}, "method": {"name": "the phonons' Boltzmann equation with three-phonon, four-phonon and isotope scattering, and wave-like tunnelling between branches, on forces from r²SCAN+rVV10", "program": "The DFT code, phono3py 4.13 and FourPhonon 1.3, with our own scripts for the force constants", "known_error": "Our test against measurement left out runs that failed such a check."}, "notes": ["An element's sites are numbered in the order in which the structure lists them.", "Wavevectors q are in the reciprocal axes of the conventional cell.", "The vibrations are calculated without spin–orbit coupling, which can shift them with such heavy atoms.", "The remaining notes are on the crystal's structure and ground state.", "The gap in r²SCAN+rVV10 is typically 20 to 30% too narrow, by our tests.", "With spin–orbit coupling a gap in r²SCAN+rVV10 is usually too narrow, so it needn't be nearer the real one than the gap without."], "caution": "Some of these results are doubtful; see the notes after them.", "values": {"conductivity_W_per_m_K": null}, "structure": {"cell": {"a": 19.363, "b": 5.364, "c": 8.104}, "sites": [["Pb", "4c", 0.0583, 0.25, 0.1083], ["Pb", "4c", 0.358, 0.25, 0.3295], ["As", "4c", 0.0425, 0.25, 0.6769], ["As", "4c", 0.1794, 0.25, 0.4573], ["As", "4c", 0.3317, 0.25, 0.7527], ["O", "4c", 0.138, 0.25, 0.6526], ["O", "4c", 0.3952, 0.25, 0.6], ["O", "8d", 0.0448, 0.0081, 0.8233], ["O", "8d", 0.127, 0.0018, 0.3724], ["Cl", "4c", 0.2147, 0.25, 0.0431]], "relaxed_in": "r²SCAN+rVV10", "starting_structure": "a measured one from the Crystallography Open Database"}, "ground_state": {"method": "r²SCAN+rVV10", "program": "dft", "energy_above_hull_meV_per_atom": 0, "magnetic_order": "none"}, "notes_on_the_results": {"notes": ["The conductivity isn't settled, since much of the heat would pass by tunnelling between modes, which this method overestimates in a crystal of weakly bound layers, chains or molecules.", "The solution itself came to 0.86 W/(m K), as a mean over directions. That and the figures below may be far off, and count as no values. The force constants were fitted to the forces in 36 randomly displaced supercells, with Born charges found by perturbation theory with r²SCAN.", "By direction, the solution came to 0.35 W/(m K) along a, 1.56 along b and 0.66 along c. The lowest isn't settled, since much of it is tunnelling between modes, which this method overestimates across weakly bound layers or chains.", "The heat capacity is 1.94 MJ/(m³ K). In displacements as large as classical thermal motion's, the cubic forces are 15% of the harmonic ones. The strongest bonds set that figure, which says little of a loosely held atom. Over all the modes, most of which carry little heat, the phonons' widths are on average 5.0% of their frequencies. Four-phonon collisions make 17% of the scattering of those that carry the heat.", "Half of the heat is carried by phonons below 38 cm⁻¹, and nine tenths below 372, in a spectrum that reaches 786 and whose widest gap runs from 424 to 472. Half is carried by free paths of over 3.3 nm, in modes that hold 2.9% of the heat capacity. Half is carried by phonons that are faster than 1.4 km/s, and half by those that live longer than 3.0 ps. These medians follow whichever modes still carry the heat, so more scattering can raise them.", "By frequency, in steps of 100 cm⁻¹ from zero, the shares of the heat are 68, 12, 7, 3, 1 and 3%, with 4% above 600. By branch, counted from the lowest at each wavevector, the first 6 carry 13, 12, 5, 7, 4 and 2%, and the other 138 together 57%.", "These are the 8 modes with the largest shares of the heat on this mesh of 105 wavevectors, each with its number of equivalent wavevectors, its frequency, speed and lifetime, and their joint share: branch 4 at q = (0, 0, 1/5), ×2, 20 cm⁻¹, 2.1 km/s, 17 ps, 2.8%; branch 8 at q = (0, 1/7, 0), ×2, 36 cm⁻¹, 3.0 km/s, 6.7 ps, 2.5%; branch 2 at q = (1/3, 1/7, 0), ×4, 17 cm⁻¹, 1.8 km/s, 10 ps, 2.1%; branch 2 at q = (0, 1/7, 0), ×2, 16 cm⁻¹, 1.8 km/s, 16 ps, 2.1%; branch 1 at q = (1/3, 1/7, 1/5), ×8, 19 cm⁻¹, 1.5 km/s, 9.3 ps, 2.1%; branch 1 at q = (0, 0, 1/5), ×2, 10 cm⁻¹, 1.6 km/s, 23 ps, 2.0%; branch 8 at q = (1/3, 1/7, 0), ×4, 35 cm⁻¹, 2.5 km/s, 5.0 ps, 2.0%; branch 1 at q = (0, 1/7, 0), ×2, 12 cm⁻¹, 1.4 km/s, 22 ps, 1.7%. The modes nearest Γ also stand for the longer waves that the mesh misses, so their shares, and those of the lowest frequencies, depend on the mesh. The four-phonon rates are sampled at random, so the lifetime and share of a mode that is scattered mostly that way can be far off.", "It would be 15% higher without four-phonon scattering, 1% higher with one isotope of each element, and 2% lower by relaxation times, which treat every collision as resisting the flow. Tunnelling between modes gives 37% of it, or 0.32 W/(m K), which is left out of the shares of the heat above. Our own correction for the longest sound waves, which phono3py's mesh samples poorly, gives 8% of the conductivity. In grains of 100 nm, whose walls scatter every phonon, it is 0.81 W/(m K), or 94% as much. That includes 0.32 W/(m K) of tunnelling, which was calculated again with the walls' scattering added to the modes' widths. Of the heat in those grains, tunnelling aside, half is carried below 49 cm⁻¹ and nine tenths below 389, and the lowest three branches carry 27%. Tunnelling isn't calculated again for the mean values without four-phonon scattering and with one isotope of each element, but is held at 0.32 W/(m K).", "By the fitted force constants, the lowest optical mode at Γ is 12 cm⁻¹, moving the atoms mostly along b, with 74% of its kinetic energy on Pb (40% on Pb1 and 34% on Pb2) and 18% on As; and the lowest mode of the waves that double the cell, at q = (1/2, 0, 0), is 8 cm⁻¹, moving the atoms mostly along c, with 53% of its kinetic energy on Pb (32% on Pb2 and 21% on Pb1), 30% on As (10% on As3) and 13% on O. Under 40 cm⁻¹ the fit can be off by tens of cm⁻¹, and can hide a weak instability. A mode can be low because its atoms are heavy, so these shares needn't show which atom is held most loosely.", "At 300 K its phonons are strongly damped. Heat then also shifts their frequencies, which is left out, and can change the value by a third or more.", "In its harmonic spectrum, by frozen waves, a mode at Γ or on the zone's boundary is too soft, beside the calculation's noise, to be sure of its frequency or that it's real.", "The remaining notes are on the crystal's structure and ground state.", "The ground state's band edges weren't searched for again with spin–orbit coupling, so its gap with that may be too wide."]}, "run_times": {"this_property": ["Drawing of randomly displaced supercells: 4 s on 4 vCPUs (Intel Xeon).", "r²SCAN+rVV10 single point, 40 runs: from 17 s (144 atoms, 2 k-points) to 1.9 min (192 atoms, 2 k-points) on 16 vCPUs, summing to 33 min.", "r²SCAN DFPT permittivity and Born charges with their ground state (48 atoms, 12 k-points, further k-points of its own for the field's response): 77 s on 16 vCPUs (Intel Xeon).", "phono3py and FourPhonon, phonon Boltzmann transport with three-phonon scattering and randomly sampled four-phonon processes, after a fit of force constants to given forces (48 atoms, 105 three-phonon q-points): 14 min on 16 vCPUs (Intel Xeon).", "Together these used 13 vCPU-hours."]}}